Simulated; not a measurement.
{"series": "Loss of OiPr from MCl(OiPr) as a radical, in the gas", "what_changes": "the central atom, M", "about": "These values are gathered from the members' own records, and the series may have further members that aren't given here. A pair of members is compared in the methods that have both. The methods disagree on it if two put it in opposite orders, each by more than any stated margin, and it's otherwise too close to tell if one is within that margin. Signs are counted likewise. A percentage is null where the mean size is within the margin. Agreement between methods doesn't show that they're right.", "quantities": [{"quantity": "the reaction's enthalpy at 298 K, in kJ/mol", "methods_and_checks": ["Single points, in Gaussian bases, on PBE0-D3(BJ) structures, with shared vibrational and spin–orbit terms. CCSD(T) is in a triple-zeta basis, with MP2's correction to quadruple zeta. A member may never have been made. The check that follows covers only the members that are marked as within it. On 36 measured main-group bond enthalpies (nearly all to H, halogens or alkyls, and none of them to Ga or In), ωB97M-V is off by a mean of 10 kJ/mol (3.1%), and passes the marks that were set beforehand."], "members": [{"member": "MgCl(OiPr)", "ωB97M-V": 399.5, "PBE0-D3(BJ)": 370.8, "r²SCAN-D4": 372.3, "ωB97M(2)": 387.7, "CCSD(T)": 408.0}, {"member": "ZnCl(OiPr)", "note": "ωB97M-V's reaction energy is 27 kJ/mol below CCSD(T)'s 384 (both electronic), so the main value is unsure.", "ωB97M-V": 349.2, "PBE0-D3(BJ)": 332.5, "r²SCAN-D4": 335.0, "ωB97M(2)": 360.0, "CCSD(T)": 375.8}, {"member": "SeCl(OiPr)", "ωB97M-V": 232.1, "PBE0-D3(BJ)": 226.4, "r²SCAN-D4": 224.0, "ωB97M(2)": 246.2, "CCSD(T)": 241.6}, {"member": "TeCl(OiPr)", "note": "TeCl has a degenerate ground state, whose spin–orbit lowering (about 22 kJ/mol to first order) is treated only roughly, and may be missed in part or wholly. Every method shares that error.", "ωB97M-V": 220.7, "PBE0-D3(BJ)": 215.1, "r²SCAN-D4": 212.4, "ωB97M(2)": 235.9, "CCSD(T)": 233.5}], "agreement": {"margin": 4.0, "all methods": {"on_each_member's_sign": {"agree": 4, "disagree": 0}, "on_each_pair's_order": {"agree": 6, "disagree": 0}}, "PBE0-D3(BJ) against ωB97M-V": {"on_each_member's_sign": {"agree": 4, "disagree": 0}, "on_each_pair's_order": {"agree": 6, "disagree": 0}, "mean_difference": -14.2, "mean_absolute_difference_as_percent_of_the_mean_size": 4.7, "mean_absolute_difference_in_changes_between_members_as_percent_of_their_mean_size": 12.3}, "r²SCAN-D4 against ωB97M-V": {"on_each_member's_sign": {"agree": 4, "disagree": 0}, "on_each_pair's_order": {"agree": 6, "disagree": 0}, "mean_difference": -14.4, "mean_absolute_difference_as_percent_of_the_mean_size": 4.8, "mean_absolute_difference_in_changes_between_members_as_percent_of_their_mean_size": 9.7}, "ωB97M(2) against ωB97M-V": {"on_each_member's_sign": {"agree": 4, "disagree": 0}, "on_each_pair's_order": {"agree": 6, "disagree": 0}, "mean_difference": 7.08, "mean_absolute_difference_as_percent_of_the_mean_size": 4.3, "mean_absolute_difference_in_changes_between_members_as_percent_of_their_mean_size": 12.9}, "CCSD(T) against ωB97M-V": {"on_each_member's_sign": {"agree": 4, "disagree": 0}, "on_each_pair's_order": {"agree": 6, "disagree": 0}, "mean_difference": 14.4, "mean_absolute_difference_as_percent_of_the_mean_size": 4.8, "mean_absolute_difference_in_changes_between_members_as_percent_of_their_mean_size": 8.8}}}, {"quantity": "the length of the bond that breaks, in Å", "methods_and_checks": ["Relaxed in PBE0-D3(BJ), in the DFT code. On 33 measured gas-phase bond lengths, PBE0-D3(BJ) is off by a mean of 0.009 Å (0.5%), and passes the marks that were set beforehand."], "members": [{"member": "MgCl(OiPr)", "PBE0-D3(BJ)": 1.752}, {"member": "ZnCl(OiPr)", "PBE0-D3(BJ)": 1.759}, {"member": "SeCl(OiPr)", "PBE0-D3(BJ)": 1.76}, {"member": "TeCl(OiPr)", "PBE0-D3(BJ)": 1.93}]}]}